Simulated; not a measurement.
{"material": "amorphous SiO₂/largely crystalline HfO₂ with an oxide layer of 50% Lu and 50% Sr", "family": "dipole layers between amorphous silica and largely crystalline hafnia", "design": {"dopant": "Sr", "codopant": "Lu", "share": 50}, "added_cations_1e14_per_cm2": {"Lu": 3.63, "Sr": 3.63}, "method": "Learned potentials made this structure. NEP89 quenched the two films, and PET-MAD relaxed them, and then, with every mass set to 25 u, melted the middle of the stack at 5000 K, held it at 3200 K for 4.5 ps, cooled it to 1400 K in 9 ps and then to 100 K, and relaxed it. r²SCAN at 500 eV (PAW, Γ point, dipole correction) then relaxed it for up to 12 steps, towards 0.12 eV/Å. Atoms tagged 0 stayed where the potentials put them, and those tagged 2 moved as one body. The undoped stacks' and crystalline oxides' values were calculated beforehand in the DFT code, with the same PAW files. A threshold shift is the vacuum step of a blank, which is the same stack with a layer of HfO₂, less this stack's.", "check_against_measurements": "This method missed its check: for six elements, differences between mean shifts were 0.32 V off, where 0.25 was allowed and predicting no change gives 0.44. That supports a large change's direction, and not its size. The other quantities are unchecked. No measured shift was compared for Lu. Measured with Sr alone, in other stacks: the most negative of five caps of unknown dose (Kirsch et al., Applied Physics Letters, 2008), whose shifts were 0.25 to 0.6 V in size (Sivasubramani et al., VLSI Symposium 2007).", "limits": "There is no silicon channel, gate metal or fixed charge, and the layer was put at the interface by hand. The potentials have no explicit long-range electrostatics. PET-MAD's energies favour large dipoles more than r²SCAN's do, so it probably exaggerates differences between layers. The slab's free faces can set its gap. The melt's height is fixed by an assumed volume for each oxide, which the added thickness mostly repeats.", "note": "This is one small glass. Its step scatters from glass to glass by 0.6 to 1.2 V, depending on the layer, so only the mean of many is a prediction. A state's shares are as the DFT code divides it among the atoms, and another division would give other shares.", "zero_of_the_shifts": "The blank only adds HfO₂ to HfO₂, which should shift nothing, yet its vacuum step lies 0.26 ± 0.05 V from that of the stack with no layer, for an unknown cause. So the zero of these shifts is unsure by about that much, and those from the blank were mostly more negative than the measured ones.", "threshold_shift_of_all_cells_V": {"mean": -0.801, "standard_error": 0.08, "cells": 128, "mean_from_the_stack_with_no_layer": -0.537}, "r2SCAN": {"vacuum_step_hafnia_less_silica_eV": -1.201, "slab_gap_eV": 3.598, "highest_filled_state_shares": {"O": 0.94, "Si": 0.0, "Hf": 0.02, "Lu": 0.02, "Sr": 0.02}, "lowest_empty_state_shares": {"O": 0.4, "Si": 0.0, "Hf": 0.6, "Lu": 0.0, "Sr": 0.0}, "threshold_shift_V": -0.443, "largest_force_left_eV_per_angstrom": 0.453, "dopants": {"Lu": {"effective_coordination_number": 5.53, "oxygen_bond_angstrom": 2.205, "share_of_its_oxygens_on_Si": 0.29, "share_of_its_oxygens_on_Hf": 0.71}, "Sr": {"effective_coordination_number": 5.0, "oxygen_bond_angstrom": 2.54, "share_of_its_oxygens_on_Si": 0.53, "share_of_its_oxygens_on_Hf": 0.53}}, "Si_O_Si_bridges": 44, "oxygens_on_one_Si": 8, "O_O_bonds": 0}, "structure_from_the_learned_potentials": {"cell_angstrom": [10.5, 10.5, 29.0], "elements": "O O O O O O Si Si Si O O O Si O Si Si Si Si O O O O O Si O O O Si O O Si O O O Si O O O Si O O Si O O O O O Si Si O Si O O O O O Si O O Si O Si O Si Si Si O O Si O O O O Hf Hf O Hf Hf O O Hf O O O Hf O O O O O O O Hf O Hf O O O O O Hf Hf O O O Hf Hf Hf O Hf O Hf O O O Hf O Hf O O O O O Hf O O O O O Hf O O Hf O Hf O O O Hf O O Hf Hf O O Lu O O Lu O Sr Lu O O O Sr Sr O O O Lu Sr", "tags": "110011000000110100011000011101011011011011000001000010111000010101010111122221121222212121222121212221222112111121121212212111122212111111112212111111111111111111", "positions_angstrom": [[3.219, 6.824, 13.267], [3.479, 5.636, 10.788], [2.245, 6.961, 5.958], [9.739, 0.756, 5.171], [0.358, 1.155, 10.882], [7.307, 2.059, 11.867], [4.377, 3.445, 6.739], [8.325, 4.834, 6.52], [2.793, 5.748, 6.886], [3.972, 4.904, 6.107], [1.731, 2.239, 8.809], [9.006, 8.667, 5.499], [6.453, 9.251, 11.879], [4.175, 0.187, 10.015], [6.05, 4.673, 8.747], [7.612, 1.17, 13.228], [5.438, 9.182, 6.576], [8.047, 7.608, 6.296], [8.058, 1.578, 6.942], [2.506, 2.392, 11.33], [3.771, 8.107, 10.272], [2.16, 9.079, 7.708], [0.265, 2.458, 6.748], [9.608, 6.411, 8.53], [4.755, 3.789, 8.3], [6.955, 4.23, 9.975], [4.828, 9.466, 12.26], [0.699, 10.098, 11.293], [3.973, 8.956, 5.9], [1.113, 6.142, 11.789], [6.451, 1.424, 6.82], [9.289, 5.136, 12.427], [2.668, 4.38, 12.99], [10.213, 9.863, 7.378], [10.383, 5.203, 11.265], [0.428, 3.833, 10.589], [1.187, 9.284, 5.301], [5.574, 6.186, 9.35], [3.262, 2.903, 12.641], [9.506, 5.06, 7.632], [9.473, 6.035, 10.112], [2.67, 5.788, 12.182], [5.422, 9.258, 8.219], [1.712, 4.614, 7.358], [3.032, 2.526, 6.626], [6.487, 8.022, 6.169], [5.645, 2.652, 6.108], [4.038, 6.648, 9.636], [9.346, 2.083, 6.082], [3.34, 6.514, 8.199], [2.411, 8.58, 6.173], [6.914, 4.845, 7.366], [7.198, 10.096, 13.082], [8.411, 7.38, 7.905], [0.585, 9.356, 9.853], [10.396, 9.459, 12.464], [1.227, 2.412, 10.366], [0.404, 7.352, 8.302], [8.251, 6.157, 5.583], [1.647, 2.975, 7.38], [6.047, 0.08, 6.016], [3.712, 9.528, 11.047], [5.942, 1.275, 8.353], [6.265, 3.044, 12.705], [10.173, 9.781, 5.757], [5.598, 10.482, 9.262], [8.738, 3.546, 5.598], [6.641, 9.989, 10.421], [0.667, 8.96, 8.322], [4.782, 2.969, 12.132], [2.321, 9.926, 11.735], [3.121, 2.103, 14.022], [7.267, 9.631, 18.134], [2.011, 4.485, 22.296], [9.009, 4.479, 22.302], [0.26, 0.344, 22.005], [0.265, 7.069, 23.398], [7.207, 8.399, 19.74], [5.48, 9.582, 20.169], [7.263, 5.594, 22.018], [9.054, 0.345, 18.417], [7.263, 0.345, 22.012], [5.514, 5.925, 23.829], [0.244, 3.066, 21.814], [3.761, 1.816, 23.398], [9.09, 4.312, 20.151], [2.01, 0.676, 23.815], [5.475, 4.195, 20.166], [5.508, 3.113, 23.782], [1.987, 9.091, 20.068], [2.02, 8.369, 23.761], [3.779, 8.318, 21.809], [0.256, 1.817, 23.397], [1.972, 4.258, 20.101], [3.77, 7.071, 23.397], [2.321, 5.139, 16.16], [9.015, 8.366, 23.775], [5.193, 6.521, 16.193], [2.016, 5.929, 23.821], [2.003, 3.115, 23.764], [5.515, 9.73, 22.293], [0.091, 8.207, 19.664], [9.011, 0.671, 23.822], [3.764, 0.345, 22.003], [5.52, 8.367, 23.772], [7.276, 3.208, 19.707], [5.328, 0.178, 17.868], [5.514, 4.48, 22.305], [0.245, 1.47, 18.145], [2.018, 5.222, 18.261], [3.721, 1.47, 17.773], [10.071, 0.893, 15.494], [5.506, 0.67, 23.82], [1.634, 0.675, 15.986], [5.742, 7.116, 19.414], [7.259, 1.817, 23.404], [5.851, 1.816, 19.158], [9.01, 9.73, 22.295], [8.819, 1.814, 19.749], [9.018, 5.923, 23.826], [3.769, 3.066, 21.816], [0.054, 9.438, 18.155], [3.767, 5.593, 22.013], [3.908, 8.219, 19.691], [6.881, 7.724, 11.918], [0.572, 6.585, 18.644], [0.267, 4.086, 18.04], [9.002, 3.114, 23.78], [7.257, 3.064, 21.819], [2.013, 9.735, 22.289], [8.995, 9.523, 20.217], [0.261, 5.591, 22.012], [3.888, 2.705, 19.54], [2.116, 1.698, 19.827], [0.301, 2.818, 19.666], [3.827, 9.378, 18.108], [3.366, 6.618, 18.667], [8.99, 6.01, 16.274], [3.442, 6.572, 15.303], [3.734, 4.023, 18.062], [0.259, 8.316, 21.812], [7.267, 7.071, 23.404], [9.211, 5.498, 18.113], [7.269, 8.315, 21.814], [8.523, 1.175, 16.718], [2.146, 2.805, 15.797], [9.047, 1.437, 13.83], [5.55, 10.256, 16.017], [7.401, 5.732, 11.393], [6.706, 4.553, 12.993], [3.597, 10.235, 14.616], [5.352, 5.517, 18.097], [2.517, 8.202, 15.511], [8.691, 7.143, 19.221], [7.344, 4.501, 18.136], [7.386, 8.686, 15.734], [0.37, 7.953, 14.184], [6.498, 2.111, 14.083], [0.232, 2.886, 15.253], [9.584, 9.476, 15.343], [1.967, 0.168, 18.151], [8.739, 4.086, 14.674]]}, "structure_after_r2SCAN": {"cell_angstrom": [10.5, 10.5, 29.0], "elements": "O O O O O O Si Si Si O O O Si O Si Si Si Si O O O O O Si O O O Si O O Si O O O Si O O O Si O O Si O O O O O Si Si O Si O O O O O Si O O Si O Si O Si Si Si O O Si O O O O Hf Hf O Hf Hf O O Hf O O O Hf O O O O O O O Hf O Hf O O O O O Hf Hf O O O Hf Hf Hf O Hf O Hf O O O Hf O Hf O O O O O Hf O O O O O Hf O O Hf O Hf O O O Hf O O Hf Hf O O Lu O O Lu O Sr Lu O O O Sr Sr O O O Lu Sr", "tags": "110011000000110100011000011101011011011011000001000010111000010101010111122221121222212121222121212221222112111121121212212111122212111111112212111111111111111111", "positions_angstrom": [[3.005, 7.079, 12.893], [3.535, 5.597, 10.674], [2.245, 6.961, 5.958], [9.739, 0.756, 5.171], [0.433, 1.086, 10.89], [7.057, 1.998, 11.467], [4.377, 3.445, 6.739], [8.325, 4.834, 6.52], [2.793, 5.748, 6.886], [3.972, 4.904, 6.107], [1.731, 2.239, 8.809], [9.006, 8.667, 5.499], [6.469, 9.224, 11.802], [4.214, 0.207, 10.005], [6.05, 4.673, 8.747], [7.583, 1.225, 12.814], [5.438, 9.182, 6.576], [8.047, 7.608, 6.296], [8.058, 1.578, 6.942], [2.227, 2.847, 11.372], [3.81, 8.112, 10.19], [2.16, 9.079, 7.708], [0.265, 2.458, 6.748], [9.608, 6.411, 8.53], [4.755, 3.789, 8.3], [6.932, 4.201, 9.964], [4.864, 9.416, 12.192], [0.751, 10.048, 11.345], [3.973, 8.956, 5.9], [1.087, 5.79, 11.596], [6.451, 1.424, 6.82], [9.169, 5.008, 12.338], [2.99, 4.618, 13.057], [10.213, 9.863, 7.378], [10.235, 5.024, 11.158], [0.046, 3.675, 10.334], [1.187, 9.284, 5.301], [5.633, 6.218, 9.307], [3.219, 3.047, 12.604], [9.506, 5.06, 7.632], [9.415, 6.047, 10.094], [2.647, 5.824, 11.995], [5.422, 9.258, 8.219], [1.712, 4.614, 7.358], [3.032, 2.526, 6.626], [6.487, 8.022, 6.169], [5.645, 2.652, 6.108], [4.094, 6.654, 9.585], [9.346, 2.083, 6.082], [3.34, 6.514, 8.199], [2.411, 8.58, 6.173], [6.914, 4.845, 7.366], [7.236, 10.133, 12.918], [8.411, 7.38, 7.905], [0.559, 9.289, 9.9], [10.614, 9.524, 12.705], [1.099, 2.43, 10.317], [0.404, 7.352, 8.302], [8.251, 6.157, 5.583], [1.647, 2.975, 7.38], [6.047, 0.08, 6.016], [3.759, 9.506, 10.984], [5.942, 1.275, 8.353], [6.154, 3.036, 12.403], [10.173, 9.781, 5.757], [5.622, 10.482, 9.243], [8.738, 3.546, 5.598], [6.682, 9.897, 10.336], [0.667, 8.96, 8.322], [4.647, 2.859, 11.934], [2.387, 9.937, 11.669], [3.062, 2.163, 13.911], [6.974, 9.774, 17.53], [1.732, 4.506, 21.74], [8.73, 4.5, 21.746], [-0.019, 0.365, 21.448], [-0.014, 7.09, 22.841], [6.972, 8.562, 19.173], [5.213, 9.642, 19.622], [6.984, 5.615, 21.461], [8.829, 0.367, 17.429], [6.984, 0.366, 21.455], [5.235, 5.946, 23.272], [-0.035, 3.087, 21.257], [3.482, 1.837, 22.841], [8.789, 4.295, 19.623], [1.731, 0.697, 23.258], [5.188, 4.235, 19.61], [5.229, 3.134, 23.225], [1.732, 9.114, 19.539], [1.741, 8.39, 23.204], [3.5, 8.339, 21.252], [-0.023, 1.838, 22.84], [1.691, 4.229, 19.562], [3.491, 7.092, 22.84], [1.976, 5.088, 15.733], [8.736, 8.387, 23.218], [4.92, 6.439, 15.727], [1.737, 5.95, 23.264], [1.724, 3.136, 23.207], [5.236, 9.752, 21.736], [-0.205, 8.266, 19.15], [8.732, 0.692, 23.266], [3.485, 0.366, 21.446], [5.241, 8.388, 23.216], [7.004, 3.173, 19.136], [5.013, 0.229, 17.337], [5.235, 4.501, 21.749], [0.087, 1.483, 17.56], [1.707, 5.259, 17.777], [3.366, 1.485, 17.241], [10.037, 1.025, 14.773], [5.227, 0.692, 23.264], [1.403, 0.52, 15.485], [5.537, 7.246, 18.738], [6.98, 1.838, 22.848], [5.496, 1.862, 18.627], [8.732, 9.751, 21.739], [8.481, 1.794, 18.903], [8.739, 5.944, 23.27], [3.49, 3.087, 21.26], [-0.15, 9.414, 17.61], [3.488, 5.614, 21.456], [3.673, 8.226, 19.153], [6.914, 7.721, 12.011], [0.285, 6.626, 18.136], [-0.06, 4.116, 17.548], [8.723, 3.135, 23.224], [6.978, 3.085, 21.263], [1.734, 9.756, 21.732], [8.743, 9.612, 19.637], [-0.018, 5.612, 21.455], [3.557, 2.728, 19.049], [1.826, 1.681, 19.361], [-0.018, 2.774, 19.1], [3.576, 9.364, 17.563], [3.118, 6.54, 18.319], [8.829, 6.202, 15.864], [3.179, 6.415, 14.85], [3.404, 3.987, 17.509], [-0.02, 8.337, 21.255], [6.988, 7.092, 22.847], [8.925, 5.561, 17.704], [6.99, 8.336, 21.258], [8.504, 1.677, 15.973], [2.07, 2.737, 15.688], [9.105, 1.517, 13.08], [5.197, 10.294, 15.488], [7.361, 5.748, 11.341], [6.496, 4.546, 12.791], [3.164, 10.028, 14.204], [5.072, 5.49, 17.658], [2.229, 7.982, 15.331], [8.417, 7.195, 18.788], [7.09, 4.512, 17.581], [6.892, 8.674, 15.163], [-0.09, 7.954, 14.712], [6.585, 2.157, 13.766], [0.223, 2.894, 14.791], [9.05, 9.794, 15.451], [1.703, 0.092, 17.719], [8.526, 3.962, 14.647]]}, "run_times": ["melt and quench of 2 cells with the learned potential PET-MAD, 64 runs (162 atoms): 1,963 to 6,374 s each on 4 vCPUs (AMD EPYC, Intel Xeon).", "r²SCAN relaxation, 128 runs (162 atoms): 132 to 959 s each on 16 vCPUs (AMD EPYC, Intel Xeon).", "HSE06 single point, 4 runs (162 atoms): 443 to 1,154 s each on 16 vCPUs (AMD EPYC, Intel Xeon)."]}